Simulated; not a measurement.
{"material": "amorphous SnO₂", "defect": "interstitial Li", "method": "These results are calculated by density functional theory, in the hybrid HSE06 unless a key names another functional. The film is modelled by 6 periodic cells, with no surface, which were chosen from 8 for a low energy and a wide gap. First the learned potential PET-MAD-S 1.6 quenched them from the melt at about 60 K/ps, with springs to keep hot anions from pairing. r²SCAN then aged each by keeping whichever of over 100 local disturbances lowered it, and r²SCAN+rVV10 relaxed it to zero stress. Plain r²SCAN then relaxed its atoms once more. Each site is a random hollow of a cell. The film only relaxes about the defect, and isn't melted or annealed with it, so an impurity that was there during growth may be bonded otherwise. The search can move the defect by a bond or more, and to another place at each charge. Our plane-wave PAW DFT code relaxed each charge at fixed volume and spin, first in r²SCAN (500 eV) from distorted starts and from the neighbouring charges' structures, and then in HSE06 (450 eV) from the best of those, at the k-point (¼, ¼, ¼), with Γ too for the band edges. Spin–orbit coupling and zero-point motion are left out. Charged cells have Kumagai and Oba's correction, and vertical levels that of Gake et al., both in our own code, with the film's dielectric constants from perturbation theory in r²SCAN, at Γ in one to three of its cells.", "known_error": "In our tests, mostly on vacancies, H and main-group guests in oxides and nitrides, a site's thermodynamic level in HSE06 moved by 0.05 eV in VASP at the same structures (root mean square), by 0.2 in a cell four times as large, and by 0.2 with 60% more starts, which moved a mean of six sites by 0.1. Most hardly moved, and a few by 1 eV or more. Those starts moved HSE06's vertical levels by 0.4 eV, and formation energies in both HSE06 and r²SCAN by 0.2, apart from two sites in Si₃N₄. Where we compared them, HSE06's gaps of such cells lay from about 1.5 eV under measured ones (SiO₂ and AlN) to about 1 over (Nb₂O₅), so whether a level near an edge is in a real film's gap isn't settled.", "check_against_measurements": "In HSE06, eleven vertical levels in amorphous oxides were 0.9 eV from measured absorption, photoemission and detrapping energies (root mean square), which misses our bar of 0.6, though an absorption also has the attraction that these leave out. The error in a change was 1.2 eV, against 2.1 for predicting none. HSE06's thermodynamic levels in two silicate glasses failed against redox potentials in melts: under 80% of pairs were in order, and changes were worse than predicting none. A melt compensates each charge and these cells don't, and the errors follow the defect's charge, by about 1 eV for each unit.", "definitions": "A level is the Fermi level at which two relaxed charges are equal in energy, whatever barrier lies between them. A vertical level keeps the atoms of its first charge, and has no attraction between electron and hole. Each method's edges are its own highest filled and lowest empty levels of the same cell with nothing added. They can be tail states, and they and the film's own traps can lie on the miscoordinated atoms that a fast quench leaves. U is the level at which a charge gains an electron less that at which it loses one. It is given only at sites where every carrier is on or beside the defect, and the spin on the Li changes in both steps with no bond between anions made or broken, so its mean needn't be the difference of the mean levels. A carrier counts as spread if under about half of it lies in a sphere of 15 atoms' volume. So small a cell can't hold a shallow, hydrogen-like state. A state with no unpaired electron is spin-restricted. Each method has its own state of each charge, which is the lowest that it found, except that one with a spread carrier has to be 0.7 eV lower to count, and one with a carrier trapped elsewhere 0.5 eV. Charges that weren't tried can be lower, as the film itself can trap further carriers. A bond is any contact within 0.45 Å of the covalent radii's sum that no third atom bridges at over 80°. Formation energies have the Fermi level at the method's own valence edge, and exchange atoms with bcc Li. They leave out what the glass itself gained, where undoing the defect shows a gain. If the Li held all the change, its formal valence would be the charge. An atom's spin or share is that in its Voronoi cell.", "charges_tried": ["+1", "0"], "site": "3 of 6", "place_angstrom": [2.38, 7.68, 9.37], "the_host_cells_atoms_by_number_of_bonds_in_r2scan": {"O": {"2": 6, "3": 63, "4": 1}, "Sn": {"5": 7, "6": 26, "7": 2}}, "structure_before_relaxing_made_from_the_r2scan_host": {"lattice_angstrom": [[11.055, -0.029, 0.294], [-0.033, 10.935, 0.009], [0.3, 0.011, 10.992]], "positions_angstrom": {"O1": [2.7, 7.37, 2.91], "O2": [2.78, 3.49, 9.49], "O3": [1.18, 5.95, 7.77], "O4": [7.9, 0.56, 2.01], "O5": [6.84, 5.52, 5.98], "O6": [4.8, 1.74, 8.73], "O7": [2.61, 1.46, 0.22], "O8": [8.23, 10.65, 9.56], "O9": [5.56, 3.01, 2.91], "O10": [2.59, 2.99, 2.46], "O11": [0.61, 1.98, 4.52], "O12": [7.83, 2.96, 0.97], "O13": [1.97, 9.09, 0.44], "O14": [7.21, 7.08, 8.13], "O15": [4.06, 9.74, 4.47], "O16": [9.7, 3.33, 2.94], "O17": [9.35, 5.8, 1.51], "O18": [0.13, 1.37, 2.03], "O19": [7.12, 10.46, 4.66], "O20": [9.08, 8.6, 1.82], "O21": [4.28, 8.81, 1.6], "O22": [10.06, 2.0, 10.49], "O23": [0.79, 4.03, 0.92], "O24": [5.97, 6.22, 0.98], "O25": [1.01, 0.75, 8.56], "O26": [7.3, 2.16, 9.53], "O27": [8.16, 2.06, 5.32], "O28": [6.03, 9.34, 8.86], "O29": [4.52, 7.63, 10.32], "O30": [3.42, 7.42, 5.32], "O31": [0.66, 7.01, 1.48], "O32": [7.35, 5.45, 2.99], "O33": [8.42, 9.14, 6.77], "O34": [9.36, 4.67, 5.61], "O35": [11.0, 7.51, 10.44], "O36": [6.04, 3.33, 7.26], "O37": [6.68, 8.38, 2.82], "O38": [2.47, 0.24, 2.85], "O39": [9.8, 6.7, 7.44], "O40": [1.32, 10.71, 5.54], "O41": [7.27, 4.78, 9.84], "O42": [4.96, 6.11, 3.9], "O43": [10.12, 9.22, 8.73], "O44": [9.99, 0.81, 7.36], "O45": [6.08, 8.06, 5.68], "O46": [10.35, 4.78, 9.79], "O47": [9.61, 10.64, 4.34], "O48": [6.77, 0.32, 7.13], "O49": [5.82, 0.34, 11.05], "O50": [1.97, 8.74, 7.93], "O51": [0.37, 9.19, 2.78], "O52": [0.8, 8.02, 5.4], "O53": [0.29, 5.29, 3.59], "O54": [10.34, 10.58, 0.36], "O55": [3.63, 10.47, 9.78], "O56": [4.91, 3.15, 0.35], "O57": [4.92, 1.18, 5.28], "O58": [8.94, 3.64, 7.96], "O59": [3.32, 3.18, 4.81], "O60": [4.87, 0.6, 2.34], "O61": [3.58, 5.29, 1.36], "O62": [2.79, 1.67, 7.18], "O63": [4.0, 9.92, 7.06], "O64": [9.13, 7.14, 4.39], "O65": [0.76, 3.43, 7.0], "O66": [2.23, 6.09, 10.35], "O67": [4.82, 5.15, 9.44], "O68": [7.8, 7.72, 10.59], "O69": [3.83, 4.72, 6.84], "O70": [4.14, 7.02, 7.84], "Sn71": [6.36, 0.38, 9.14], "Sn72": [0.6, 0.09, 3.59], "Sn73": [5.4, 4.9, 2.38], "Sn74": [7.77, 3.66, 6.32], "Sn75": [5.52, 10.23, 5.81], "Sn76": [8.55, 0.24, 6.04], "Sn77": [9.24, 5.21, 3.61], "Sn78": [0.81, 7.29, 3.57], "Sn79": [3.79, 1.7, 3.6], "Sn80": [10.53, 4.81, 7.51], "Sn81": [4.91, 6.32, 6.04], "Sn82": [0.67, 3.3, 2.94], "Sn83": [11.03, 5.66, 0.33], "Sn84": [9.44, 1.77, 1.52], "Sn85": [8.13, 9.8, 3.11], "Sn86": [8.03, 7.24, 6.11], "Sn87": [2.89, 7.26, 0.87], "Sn88": [6.24, 6.55, 9.92], "Sn89": [2.47, 9.07, 5.92], "Sn90": [3.48, 10.6, 0.98], "Sn91": [10.24, 0.2, 9.46], "Sn92": [7.72, 7.06, 1.58], "Sn93": [4.29, 2.73, 6.44], "Sn94": [2.8, 3.56, 0.54], "Sn95": [4.01, 8.82, 8.76], "Sn96": [5.76, 3.44, 9.37], "Sn97": [8.09, 8.77, 8.82], "Sn98": [11.02, 8.85, 1.03], "Sn99": [0.84, 1.53, 6.55], "Sn100": [8.79, 3.51, 10.0], "Sn101": [0.28, 7.73, 8.12], "Sn102": [2.98, 5.4, 8.56], "Sn103": [2.83, 1.33, 9.2], "Sn104": [4.58, 8.09, 3.49], "Sn105": [6.19, 1.75, 1.34], "Li106": [2.38, 7.68, 9.37]}}, "gap_in_hse06_ev": 2.38, "gap_in_r2scan_ev": 1.26, "levels": [{"charges": "+1/0", "above_valence_edge_in_hse06_ev": null, "below_conduction_edge_in_hse06_ev": null, "notes_on_hse06": ["Here there is no value, as a carrier is spread over the cell at charge 0."]}], "states_in_hse06": [{"charge": "+1", "unpaired_electrons": 0, "lowest_of_the_charges_tried_at_fermi_levels": "throughout the gap", "formation_energy_in_r2scan_ev": -4.0, "correction_included_in_hse06_ev": 0.15, "bonds_of_the_added_Li": "O at 1.93, O at 2.00, O at 2.01, O at 2.07, O at 2.19 Å", "unpaired_electrons_tried_in_either_method": [0], "starts": {"HSE06": 1, "r²SCAN": 6}, "largest_force_ev_per_angstrom": 0.04, "relaxed_positions_of_atoms_that_moved_over_0.15_angstrom": {"O54": [10.77, 10.38, 0.08], "Sn84": [9.35, 1.91, 1.63], "Li106": [1.64, 9.91, 9.71]}}, {"charge": "0", "unpaired_electrons": 1, "carriers": "some spread over the cell", "bonds_of_the_added_Li": "O at 1.93, O at 2.00, O at 2.01, O at 2.06, O at 2.18 Å", "atoms_with_most_spin": [{"atom": "Sn78", "spin": 0.03, "from_the_added_atom_angstrom": 5.6, "bonds": "O at 1.98, O at 1.98, O at 2.06, O at 2.10, O at 2.14 Å"}], "unpaired_electrons_tried_in_either_method": [1], "starts": {"HSE06": 2, "r²SCAN": 22}, "largest_force_ev_per_angstrom": 0.019, "relaxed_positions_of_atoms_that_moved_over_0.15_angstrom": {"O54": [10.76, 10.39, 0.09], "O55": [3.49, 10.44, 9.74], "Sn84": [9.36, 1.91, 1.62], "Li106": [1.63, 9.91, 9.72]}}]}